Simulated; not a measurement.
{"step": "CH3CH(CH3)NH2* → CH3CH(CH3)NH* + H*", "face": "NiSi(111)", "about": "Part of a network of reactions for the thermal atomic layer deposition of NiSi on itself. The slab was cut from the crystal at rev-vdW-DF2's lattice (a = 5.156, b = 3.364, c = 5.600 Å), and is 8.2 Å thick, with its lowest 57% of atoms held and Ni and Si outermost. In rev-vdW-DF2 it had the lowest surface energy, by only 1 to 3%, of 39 endings of 9 low-index faces that aren't polar, each in its smallest cell, at chemical potentials midway between those of the film's equilibria with its two neighbouring solids. In rev-vdW-DF2's tests of this slab with Cl, CO and an adatom, a finer k-mesh than the energies' moved an energy of adsorption by up to 0.01 eV (0.8%), a wider cell (where the site was the same) by 0.009 eV (0.7%), and more held layers by 0.03 eV (2.3%), where the percentages are of those energies' mean size.", "method": "Plane-wave PAW DFT in our DFT code. rev-vdW-DF2 made the structures and vibrations, from starts that learned potentials proposed, and r²SCAN+rVV10, optB88-vdW and RPBE are single points on those structures. optB88-vdW is close kin to rev-vdW-DF2, so their agreement shows little, and RPBE has no dispersion, so it binds large fragments too weakly. A star marks what is adsorbed. Each fragment is alone in its cell on a clean face, where a film that grows is crowded and rough. Energies are electronic, with no zero-point energy unless they say so. The slab is Ni42Si48, with its lowest 51 atoms held, in a cell of 1.16 nm² by 27.5 Å, with a dipole correction. Its k-mesh is 2×2 shifted for structures and 3×3 shifted for energies, which are extrapolated from a Gaussian smearing of 0.2 eV. Each energy had a search for lower electronic states. rev-vdW-DF2's also tested for a magnet, and the other methods have spin only where it found one. Wavenumbers are with the slab held still, so by the reduced mass the stretch of a bond to one of its atoms is too low, by up to about half where that atom is much the lighter. Reactants and products are each at their lowest found, and apart, from runs that aren't among those timed here. Free molecules and solids were relaxed in rev-vdW-DF2 too, in cells and meshes of their own, and each method has one cutoff for them and the slab. Atoms count as bonded within 1.22 times the sum of their covalent radii plus 0.1 Å, and hollows of different stacking aren't told apart.", "search": "The learned potential PET-MAD began 18 scans and 40 guesses with the bonds half made, and refined the lowest, which it also tried at 24 other places. Another learned potential climbed from 32 copies of the lowest tops. DFT tried 3 of the lowest paths, and a lower one may exist. Moves between sites and conformers are taken to be faster than the step. One calculator jumped between all these structures, which is the likely cause of any warning on its trajectory's energy.", "known_errors": ["Against 15 barriers of small molecules on Ru, Rh, Ir and NiAl, derived from measurements (three are those of functionals that match molecular beams, one of them RPBE), the mean absolute error was 0.41 eV (46% of the mean size) in rev-vdW-DF2, 0.50 (55%) in r²SCAN+rVV10, 0.35 (39%) in optB88-vdW and 0.16 (18%) in RPBE. On average rev-vdW-DF2 put the 7 from the gas 0.56 eV (77%) too low, the 5 splittings on the surface 0.29 eV (31%) too low and the 3 recombinations 0.28 eV (22%) too high. In rev-vdW-DF2, 29 differences between them of over 0.2 eV (0.87 on average) were 58% off, and 86% had the right sign. So rev-vdW-DF2 missed our pass mark (0.2 eV and 25%, with differences under 50% off and 85% right in sign). RPBE met it. Trends between faces are barely tested. No measured case had a halogen, a precursor or a large ligand, or was on Mo or a silicide.", "A random 162 steps were searched again on PET-MAD alone, about three times as hard and from another seed. In rev-vdW-DF2 its top was over 0.1 eV lower (about 14% of a typical barrier) in 24, and that much higher in 11. Only 10 of the lower ones were converged saddles that lead to the products, and those were at most 0.5 eV lower.", "As a test of the program alone, VASP made r²SCAN+rVV10 single points on the same structures for 1099 steps of smaller fragments without spin. Its barriers differed from our DFT code's by a mean 0.004 eV (0.6% of their mean size), and by at most 0.03."], "outcome": "The top is a saddle that was converged on DFT's forces, with a negative curvature along its mode. DFT relaxations from its two sides gave the structures before and after it. Those could stop at 0.05 eV/Å, so either may be a shelf and no true minimum.", "top_above_the_reactants_eV": {"rev-vdW-DF2": 0.77, "r²SCAN+rVV10": 0.85, "optB88-vdW": 0.76, "RPBE": 0.87, "range": "0.11 eV, 14% of their mean size (0.09 eV without RPBE)"}, "top_above_the_free_molecule_eV": {"rev-vdW-DF2": -0.8, "r²SCAN+rVV10": -0.95, "optB88-vdW": -0.83, "RPBE": 0.08, "range": "1.03 eV, 155% of their mean size (0.15 eV without RPBE)", "signs": "differ, but only by RPBE's"}, "reaction_energy_eV": {"rev-vdW-DF2": -0.36, "r²SCAN+rVV10": -0.42, "optB88-vdW": -0.41, "RPBE": -0.33, "range": "0.09 eV, 24% of their mean size (0.06 eV without RPBE)", "signs": "agree"}, "rates": {"about": "By transition-state theory, at kT/h over the highest in free energy of the top and the two sides, with no tunnelling, diffusion or count of equivalent paths. Where two fragments meet, a constant is per site, and is to be multiplied by both coverages. The adsorbate's atoms vibrate harmonically on a rigid slab, with imaginary modes and those under 50 cm⁻¹ raised to that, which understates the entropy of what is loosely bound.", "°C": [200, 300, 400], "forward": {"rev-vdW-DF2_zero_point_change_to_the_top_eV": -0.22, "rev-vdW-DF2_prefactor_over_the_top_at_300_°C_per_s": "3.7e+12", "log10_rate_constant_per_s": {"rev-vdW-DF2": [6.6, 7.7, 8.5], "r²SCAN+rVV10": [5.8, 7.0, 7.9], "optB88-vdW": [6.7, 7.8, 8.6], "RPBE": [5.6, 6.8, 7.7], "range": [1.1, 1.0, 0.9], "range_without_RPBE": [0.9, 0.8, 0.7]}}, "backward": {"rev-vdW-DF2_zero_point_change_to_the_top_eV": -0.07, "rev-vdW-DF2_prefactor_over_the_top_at_300_°C_per_s": "4.3e+12", "log10_rate_constant_per_s": {"rev-vdW-DF2": [1.3, 3.3, 4.7], "r²SCAN+rVV10": [-0.2, 2.1, 3.7], "optB88-vdW": [0.9, 3.0, 4.5], "RPBE": [0.6, 2.7, 4.2], "range": [1.5, 1.2, 1.0], "range_without_RPBE": [1.5, 1.2, 1.0]}}, "from_the_gas": {"about": "Of an ideal gas that is trapped at every collision, and then either leaves or takes this step, on 15 sites a nm².", "collisions_per_site_and_s_at_10_Pa": [11000.0, 9500.0, 8800.0], "log10_chance_per_collision": {"rev-vdW-DF2": [0.0, 0.0, 0.0], "r²SCAN+rVV10": [0.0, 0.0, 0.0], "optB88-vdW": [0.0, 0.0, 0.0], "RPBE": [-4.1, -4.1, -4.0], "range": [4.1, 4.1, 4.0], "range_without_RPBE": [0.0, 0.0, 0.0]}}}, "in_rev-vdW-DF2": {"apart": {"CH3CH(CH3)NH2*": "N to 1 Si", "CH3CH(CH3)NH*": "N to 1 Si", "H*": "H to 1 Si"}, "along_the_path": {"before": {"eV_against_the_top_on_the_structures_mesh": -0.74, "parting_N11–H13_Å": 1.04, "bonded": "N to 1 Si"}, "top": {"eV_against_the_top_on_the_structures_mesh": 0.0, "parting_N11–H13_Å": 1.53, "bonded": "N to 1 Si; H to 1 Si"}, "after": {"eV_against_the_top_on_the_structures_mesh": -0.5, "parting_N11–H13_Å": 2.72, "bonded": "N to 1 Si; H to 1 Si"}}, "at_the_top": {"bonds_to_the_slab_Å": {"N11–Si(s)": [1.81], "H13–Si(s)": [1.71]}, "own_bonds_Å": {"C1–C5": 1.53, "C5–C7": 1.53, "C5–N11": 1.48}, "bader_charge_e": -0.65, "bader_charges_e": {"C1": 0.02, "C5": 0.34, "C7": 0.02, "N11": -1.31}, "work_function_eV": {"clean": 4.92, "with_it": 4.2}, "largest_move_of_a_slab_atom_Å": 0.15, "wavenumbers_cm-1": "1103i 45 62 64 184 220 230 252 307 401 438 602 654 825 903 918 928 938 1077 1090 1127 1143 1249 1297 1348 1350 1369 1428 1432 1446 1452 2909 2929 2936 2996 3003 3009 3020 3349", "structure_Å": "C1 0.00 0.00 3.47; H2 0.16 -0.87 4.13; H3 -0.12 0.89 4.11; H4 -0.94 -0.15 2.92; C5 1.18 0.19 2.52; H6 0.96 1.04 1.86; C7 2.49 0.45 3.26; H8 3.32 0.60 2.55; H9 2.40 1.36 3.88; H10 2.74 -0.39 3.92; N11 1.30 -1.00 1.64; H12 1.54 -1.84 2.18; H13 -0.08 -1.38 1.11; Si(s) 2.08 -0.98 0.00; Si(s) -1.12 -1.84 -0.16"}}, "notes": ["No barrier was sought between the gas and its adsorbed state."], "run_times": ["a search for a fragment's poses with the learned potential PET-MAD (103 atoms): 876 s on 16 vCPUs (AMD EPYC).", "a search for a step's saddles with the learned potential PET-MAD (103 atoms): 1,110 s on 16 vCPUs (AMD EPYC).", "rev-vdW-DF2 search for a saddle and its ends in our DFT code, with the learned potential PET-MAD choosing the steps (103 atoms): 911 s on 16 vCPUs (AMD EPYC).", "rev-vdW-DF2 relaxation of a slab in our DFT code (90 atoms): 40 s on 16 vCPUs (AMD EPYC).", "rev-vdW-DF2 single point on a slab in our DFT code, with a search for lower electronic states, 3 runs (90 to 103 atoms): 25 to 582 s each on 16 vCPUs (AMD EPYC).", "r²SCAN+rVV10 single point on a slab in our DFT code, with a search for lower electronic states, 2 runs (90 to 103 atoms): 171 to 173 s each on 16 vCPUs (AMD EPYC).", "optB88-vdW single point on a slab in our DFT code, with a search for lower electronic states, 2 runs (90 to 103 atoms): 38 to 78 s each on 16 vCPUs (AMD EPYC).", "RPBE single point on a slab in our DFT code, with a search for lower electronic states, 2 runs (90 to 103 atoms): 40 to 70 s each on 16 vCPUs (AMD EPYC).", "searches for saddles and their ends with a learned potential, and not DFT (103 atoms): 29 s on one shared H100.", "rev-vdW-DF2 force constants of an adsorbate by finite differences in our DFT code, 3 runs (103 atoms): 365 to 718 s each on 16 vCPUs (AMD EPYC)."]}